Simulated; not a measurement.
{"formula": "Ba2CaAu3Bi4", "space_group": "P-4m2", "property": "electric field gradients and quadrupole couplings", "method": {"name": "r²SCAN+rVV10", "program": "dft", "known_error": "These runs use's own PAW data, which differ from the ground state's."}, "notes": ["Spin–orbit coupling is left out, which can move the gradients at and beside Au and Bi. In our tests it moved some heavy elements' by next to nothing, and Bi's in Bi₂Se₃ by over half."], "values": {"sites": {"Ba": {"Vzz_1e21_V_per_m2": 3.54, "asymmetry": 0.52, "isotope": "137Ba", "quadrupole_coupling_size_MHz": 20.2, "highest_NQR_line_MHz": 10.5}, "Ca": {"Vzz_1e21_V_per_m2": -0.89, "asymmetry": 0.0, "isotope": "43Ca", "quadrupole_coupling_size_MHz": 0.879, "highest_NQR_line_MHz": 0.188}, "Au1": {"Vzz_1e21_V_per_m2": -2.85, "asymmetry": 0.0, "isotope": "197Au", "quadrupole_coupling_size_MHz": 37.7, "highest_NQR_line_MHz": 18.8}, "Au2": {"Vzz_1e21_V_per_m2": -6.1, "asymmetry": 0.12, "isotope": "197Au", "quadrupole_coupling_size_MHz": 80.6, "highest_NQR_line_MHz": 40.4}, "Bi1": {"Vzz_1e21_V_per_m2": -50.7, "asymmetry": 0.0, "Vzz_axis": "along c", "isotope": "209Bi", "quadrupole_coupling_size_MHz": 517, "highest_NQR_line_MHz": 86.2}, "Bi2": {"Vzz_1e21_V_per_m2": -49.9, "asymmetry": 0.0, "Vzz_axis": "along c", "isotope": "209Bi", "quadrupole_coupling_size_MHz": 509, "highest_NQR_line_MHz": 84.8}, "Bi3": {"Vzz_1e21_V_per_m2": -70.3, "asymmetry": 0.05, "Vzz_axis": "at right angles to c", "isotope": "209Bi", "quadrupole_coupling_size_MHz": 717, "highest_NQR_line_MHz": 119}}}, "structure": {"cell": {"a": 4.921, "c": 12.447}, "sites": [["Ba", "2g", 0, 0.5, 0.2637], ["Ca", "1a", 0, 0, 0], ["Au", "1b", 0.5, 0.5, 0], ["Au", "2g", 0, 0.5, 0.6288], ["Bi", "1c", 0.5, 0.5, 0.5], ["Bi", "1d", 0, 0, 0.5], ["Bi", "2g", 0, 0.5, 0.8533]], "relaxed_in": "r²SCAN+rVV10", "starting_structure": "a calculated one from the Alexandria database"}, "ground_state": {"method": "r²SCAN+rVV10", "program": "dft", "energy_above_hull_meV_per_atom": 84, "magnetic_order": "none"}, "notes_on_the_results": {"notes": ["The gradients are for atoms at rest. Vzz is the tensor's principal value of largest size. A coupling is the size of eQVzz/h, for the isotope's tabulated quadrupole moment Q (Stone, IAEA, INDC(NDS)-0833, 2021, and for Bi arXiv:2503.19488). A site's number counts its element's sites in the structure's order.", "By Löwdin's projections in the DFT code, Bi1's p orbital along the axis of Vzz holds 1.32 electrons, and the two across it 1.05 each on average; Bi2's p orbital along the axis of Vzz holds 1.31 electrons, and the two across it 1.06 each on average; Bi3's p orbital along the axis of Vzz holds 1.44 electrons, and the two across it 1.23 each on average. These counts move charge from anions to cations, so they compare only between sites with like neighbours, and to about 0.03 electron. In our tests such counts followed large changes of a gradient, but not always those of about 10%.", "The gradient at Au1 and Au2 is less sure than the known error says. Those of linear gold(I) were 11 to 38% too small, and those of square-planar gold(III) up to 1.9 mm/s off, most of all where the measured one is near zero.", "At Ba, Ca, Au1 and Au2, a coarser mesh of k-points may change the gradient by up to a quarter, or by 0.04 × 10²¹ V/m² where it is small."]}, "run_times": {"this_property": ["r²SCAN+rVV10 single point with electric field gradients (10 atoms, 1,296 k-points): 2.1 min on 4 vCPUs (Intel Xeon).", "r²SCAN+rVV10 single point with electric field gradients on a coarser k-mesh as a check (10 atoms, 648 k-points): 93 s on 4 vCPUs (Intel Xeon).", "r²SCAN+rVV10 single point (10 atoms, 294 k-points): 53 s on 4 vCPUs (AMD EPYC).", "Together these used 18 vCPU-minutes."]}}